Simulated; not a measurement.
{"formula": "AgZnInTe3", "space_group": "Cm", "property": "effective masses", "method": {"name": "r²SCAN+rVV10 without spin–orbit coupling or phonons, as the bare bands' conductivity masses, averaged over each edge's carriers at 300 K", "program": "The DFT code and BoltzTraP2 26.3.1", "known_error": "In our tests against HSE06 with spin–orbit coupling, r²SCAN's mean masses were 8% off for the electrons of 12 semiconductors and 13% off for the holes of nine, which were mostly too light."}, "notes": ["A carrier's mass is the harmonic mean over directions.", "The distance to the next band is the least at one k-point, among the states within 0.1 eV of the edge.", "Spin–orbit coupling on its heavy atoms can change the masses markedly.", "Values are capped at 50 mₑ. A heavier mass is only rough, and the interpolation's noise can make it far too light.", "The remaining notes are on the crystal's structure and ground state.", "r²SCAN+rVV10 puts Cu's and Ag's filled d levels too high, so such a compound's gap is typically 0.6 to 1.1 eV too narrow, and can close.", "With spin–orbit coupling a gap in r²SCAN+rVV10 is usually too narrow, so it needn't be nearer the real one than the gap without."], "structure": {"cell": {"a": 14.822, "b": 4.448, "c": 6.369, "beta": 115.51}, "sites": [["Ag", "2a", 0, 0, 0], ["Zn", "2a", 0.3391, 0, 0.3388], ["In", "2a", 0.6687, 0, 0.6555], ["Te", "2a", 0.1748, 0, 0.9368], ["Te", "2a", 0.4945, 0, 0.2492], ["Te", "2a", 0.8377, 0, 0.5659]], "relaxed_in": "r²SCAN+rVV10", "starting_structure": "a calculated one, made by putting other elements into a structure from the Materials Project or the Crystallography Open Database and relaxing it with the learned potential PET-OMat"}, "values": {"electron_mass_mₑ": 0.093, "electron_masses_by_direction_mₑ": {"along b": 0.084, "normal to the ab plane": 0.094, "along a": 0.1}, "electron_density_of_states_mass_mₑ": 0.086, "effective_density_of_conduction_states_at_300_K_per_cm3": 6.3e+17, "conduction_bottom_at": "Γ", "distance_to_the_next_conduction_band_eV": 1.43, "hole_mass_mₑ": 0.44, "hole_masses_by_direction_mₑ": {"along b": 0.17, "along c": 0.89, "normal to the bc plane": "over 50"}, "hole_density_of_states_mass_mₑ": 1.4, "effective_density_of_valence_states_at_300_K_per_cm3": 4.3e+19, "valence_top_at": "Γ", "distance_to_the_next_valence_band_eV": 0.27}, "ground_state": {"method": "r²SCAN+rVV10", "program": "dft", "energy_above_hull_meV_per_atom": 14, "magnetic_order": "none"}, "notes_on_the_results": {"notes": ["Holes, whose edge lies at Γ: 0.17 mₑ along b, 0.89 along c and 62 normal to the bc plane, with a harmonic mean of 0.44. Their density-of-states mass, with all bands and valleys, is 1.44 mₑ. At the edge's own wavevector, the next band lies 0.34 eV lower. Among the states within 0.1 eV of the edge, that vertical distance falls to about 0.27 eV."]}, "run_times": {"this_property": ["r²SCAN+rVV10 single point with band energies, 2 runs (6 atoms, 135 k-points): 25 s (bands at 67 k-points) and 26 s (bands at 70 k-points) on 4 vCPUs (AMD EPYC).", "r²SCAN+rVV10 single point with band energies, 4 runs (6 atoms, 135 k-points): from 20 s (bands at 254 k-points) to 26 s (bands at 320 k-points) on 16 vCPUs, summing to 92 s.", "BoltzTraP2, band interpolation and Boltzmann transport (6 atoms, 4 bands, 613 irreducible k-points): 24 s on 4 vCPUs (Intel Xeon).", "Together these used 30 vCPU-minutes."]}}